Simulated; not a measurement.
{"formula": "AgGaSnSe4", "space_group": "I-4", "property": "band gap", "method": {"name": "HSE06, without phonons or spin–orbit coupling, but for the values that name the coupling", "program": "dft", "known_error": "In our tests on 80 compounds of Cu or Ag, HSE06 missed the measured gap by 0.35 eV on average, and was usually too narrow."}, "notes": ["The change that spin–orbit coupling makes to the gap is from HSE06 made self-consistent with it."], "structure": {"cell": {"a": 5.834, "c": 10.883}, "sites": [["Ag", "2a", 0, 0, 0], ["Ga", "2b", 0, 0, 0.5], ["Sn", "2c", 0, 0.5, 0.25], ["Se", "8g", 0.2153, 0.2519, 0.6329]], "relaxed_in": "r²SCAN+rVV10", "starting_structure": "a calculated one from the Materials Project"}, "values": {"band_gap_eV": 1.75, "gap_type": "direct", "valence_top_at": "Γ", "conduction_bottom_at": "Γ", "least_direct_gap_eV": 1.75, "band_gap_with_spin_orbit_eV": 1.63, "least_direct_gap_with_spin_orbit_eV": 1.63}, "measured": ["Measured on AgGaSnSe4 (tetragonal): band gap 1.7 eV."], "ground_state": {"method": "r²SCAN+rVV10", "program": "dft", "energy_above_hull_meV_per_atom": 10, "band_gap_eV": 1.21, "band_gap_with_spin_orbit_eV": 1.11, "magnetic_order": "none"}, "run_times": {"this_property": ["HSE06 single point with band energies (7 atoms, 75 k-points, bands at 5 k-points): 24 s on 16 vCPUs (AMD EPYC).", "HSE06 single point (7 atoms, 3×3×3 k-mesh): 8 s on 16 vCPUs (AMD EPYC).", "HSE06+SOC single point (7 atoms, 3×3×3 k-mesh): 36 s on 16 vCPUs (AMD EPYC).", "Together these used 18 vCPU-minutes."]}}